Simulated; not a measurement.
{"formula": "Cu2ZnO4", "space_group": "Fd-3m", "property": "vacancy", "of": {"defect": "O vacancy", "charge": 0}, "method": {"name": "r²SCAN supercell, relaxed in a fixed cell", "program": "dft", "known_error": "In 25 pure metals the vacancy's energy was 0.3 eV from the measured one on average and up to 1.1 eV off, and O's in twelve oxides 0.8 eV and up to 1.9; no alloy or metallic compound was checked, and of magnetic compounds only two oxides, whose O vacancies were 0.3 and 0.9 eV too high."}, "notes": ["It is in a ferromagnetic supercell of 84 atoms that repeats every 10.1 Å.", "In the compound the chemical potential of O is at most its element's, and wherever it is lower, the vacancy costs less by as much.", "This functional tends to spread electrons that may really be localised, with a distortion and a deep level, and no starting structure was made to localise a single one.", "Only the neutral defect was calculated, though in a crystal with a gap a charged one may cost less.", "The remaining notes are on the crystal's structure and ground state.", "A non-collinear magnetic order, of which none was calculated, may be lower.", "r²SCAN can choose the wrong magnetic order, or give one to a crystal that really has none."], "caution": "Some of these results are doubtful; see the notes after them.", "values": {"formation_energy_with_its_atom_put_in_its_element_eV": 1.69, "the_same_with_no_atom_moved_eV": 2.14, "element_as": "O₂ molecules", "change_of_net_moment_muB": -2.0}, "structure": {"origin_choice": 2, "cell": {"a": 8.268}, "sites": [["Cu", "16c", 0, 0, 0], ["Zn", "8b", 0.375, 0.375, 0.375], ["O", "32e", 0.239, 0.239, 0.239]], "relaxed_in": "r²SCAN", "starting_structure": "a calculated one from the Materials Project"}, "ground_state": {"method": "r²SCAN", "program": "dft", "energy_above_hull_meV_per_atom": 0, "magnetic_order": "ferromagnetic"}, "notes_on_the_results": {"notes": ["Relaxing moves the nearest atoms: 1 Zn by 0.45 Å outwards; 3 Cu by 0.03 Å outwards. The only distance that shortens by 0.4 Å or more, to under 3.6 Å, is Zn–Zn, from 3.58 to 3.15 Å.", "The crystal's gap in r²SCAN is 0.34 eV, and the vacancy leaves 1.0 electrons in the conduction band or near it. Electrons or holes crowd the band of so small a cell, and an estimate of that, 0.09 eV, has been taken off the energy. Even so, the vacancy's energy can lie 0.5 eV from a lone one's.", "A learned potential (PET-OMat) gave DFT its first guess, and found no other low minimum by pushing the atoms around this vacancy. From the undistorted crystal, DFT reached the same energy.", "The remaining notes are on the crystal's structure and ground state.", "Without a U, the gap in r²SCAN of a compound with moments on an open d shell can be several times too narrow."]}, "run_times": {"this_property": ["The learned potential PET-OMat, relaxations of a supercell with a vacancy (83 atoms, 1 defect position): 44 s on 16 vCPUs (Intel Xeon).", "r²SCAN relaxation in a fixed cell, 3 runs (18 k-points, spin-polarised): from 3.1 min (84 atoms, 5 steps) to 7.1 min (83 atoms, 11 steps) on 16 vCPUs (AMD EPYC), summing to 14 min.", "r²SCAN single point, 5 runs (spin-polarised): from 53 s (14 atoms, 360 k-points) to 5.7 min (83 atoms, 60 k-points) on 16 vCPUs (AMD EPYC), summing to 13 min.", "r²SCAN single point (14 atoms, 108 k-points, spin-polarised): 17 s on 4 vCPUs (AMD EPYC).", "Together these used 7.4 vCPU-hours.", "Its runs, timed or not, include those on the perfect crystal, but not any shared ones behind its element's energy."]}}